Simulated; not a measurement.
{"material": "amorphous Ti₀.₆Tb₀.₄O₁.₈ on 4H-SiC", "family": "amorphous insulators on GaN and silicon carbide", "design": {"channel": "4H-SiC", "host": "Ti", "guest": "Tb", "share": 0.4, "nitrogen": 0}, "what": "one cell of amorphous Ti₀.₆Tb₀.₄O₁.₈", "formula": "Tb14Ti21O63", "method": "Quenched from the melt with the learned potential PET-MAD, which also gave the vibrations, and relaxed with its cell in r²SCAN (our DFT code). The gap with vibrations is from one snapshot, so its difference from the gap at rest is noisy. A gap is at Γ. It passes over one filled level for every 20 anions, and up to as many empty ones that are spread over fewer than ten atoms. The optical permittivity is from r²SCAN in VASP.", "check_against_measurements": {"summary": "Barriers for holes were compared with 18 photoemission values from three groups, mostly of simple oxides on GaN. A change of insulator within one group's values was 0.63 eV off, against 1.03 eV for predicting no change, but among the metal oxides alone it was hardly better than predicting no change. Barriers for electrons failed the same check (1.6 eV off, no better than no change), and oxynitrides, the interface's own dipole and the other properties are unchecked.", "properties": {"barrier for holes": {"bar": "missed, with an error in a change of 0.63 eV, where 0.5 was allowed and predicting no change gives 1.03", "least_change_taken_as_resolved": "0.65 eV"}}, "failed": {"barrier for electrons": "an error in a change of 1.63 eV, against a bar of 0.50 and 1.60 for predicting no change"}}, "caveats": ["The learned potential treated Tb as Y. DFT has Tb with its 4f shell in the core, so the edges leave out any 4f levels.", "The hybrid's gaps of these glasses can miss those of real films by about 2 eV either way. Silica's is 9.9 eV against a measured 8.9 (Afanas'ev and Stesmans, 2000), and MgO's barriers on GaN are 2.3 eV for holes and 0.1 for electrons, against a measured 1.2 and 2.8 (Supardan and colleagues, 2019)."], "caution": "Some of these results are doubtful; see the notes after them.", "quench_ps": 13.8, "partly_crystallised": false, "density_g_cm3": 5.536, "optical_permittivity_zz": 4.458, "gap_ev": {"r2scan": 3.266, "hse06": 4.407, "dielectric_dependent_pbe0": 4.931, "dielectric_dependent_pbe0_with_vibrations": 4.767}, "cations": {"Tb": {"anions_around": 7.143, "median_bond_angstrom": 2.344}, "Ti": {"anions_around": 5.19, "median_bond_angstrom": 1.905}}, "largest_force_left_ev_angstrom": 0.044, "structure_from_learned_potential": {"lattice_angstrom": [[10.815, 0.0, 0.0], [0.0, 10.815, 0.0], [0.0, 0.0, 10.815]], "sites_fractional": [["O", 0.1623, 0.572, 0.1455], ["Tb", 0.4614, 0.3741, 0.6139], ["Tb", 0.0005, 0.4911, 0.2853], ["O", 0.9769, 0.0371, 0.6264], ["Ti", 0.3569, 0.2472, 0.314], ["Ti", 0.4608, 0.5932, 0.9348], ["O", 0.0028, 0.691, 0.2675], ["O", 0.47, 0.4678, 0.8105], ["Ti", 0.1569, 0.3413, 0.5136], ["O", 0.8806, 0.9305, 0.1444], ["O", 0.7691, 0.323, 0.9697], ["O", 0.6482, 0.318, 0.7282], ["O", 0.4206, 0.573, 0.2807], ["O", 0.4341, 0.9282, 0.7332], ["Ti", 0.7811, 0.5514, 0.0493], ["Ti", 0.3899, 0.7661, 0.7029], ["O", 0.1953, 0.4611, 0.3554], ["O", 0.1118, 0.3128, 0.9523], ["O", 0.3024, 0.3232, 0.1716], ["Tb", 0.6088, 0.4895, 0.3345], ["O", 0.3627, 0.501, 0.0277], ["Ti", 0.8452, 0.9203, 0.5741], ["O", 0.708, 0.4359, 0.1613], ["O", 0.903, 0.199, 0.1715], ["O", 0.9295, 0.1603, 0.8574], ["O", 0.1056, 0.7686, 0.0188], ["O", 0.2616, 0.2169, 0.4565], ["O", 0.3643, 0.7161, 0.8634], ["O", 0.5962, 0.095, 0.8325], ["Ti", 0.9536, 0.3229, 0.9228], ["O", 0.46, 0.9467, 0.4531], ["Ti", 0.964, 0.1933, 0.6994], ["O", 0.7734, 0.7744, 0.5442], ["Ti", 0.5193, 0.1092, 0.9907], ["O", 0.2252, 0.7715, 0.3714], ["O", 0.1201, 0.5564, 0.8583], ["O", 0.9879, 0.8492, 0.4737], ["Ti", 0.1098, 0.9059, 0.6752], ["Tb", 0.9317, 0.8687, 0.9482], ["O", 0.9909, 0.3369, 0.4366], ["O", 0.3206, 0.7981, 0.149], ["Ti", 0.0025, 0.038, 0.1599], ["Tb", 0.5924, 0.0559, 0.3477], ["O", 0.903, 0.6537, 0.9374], ["Ti", 0.6689, 0.1542, 0.6773], ["Ti", 0.1667, 0.7536, 0.198], ["O", 0.6069, 0.8791, 0.234], ["Tb", 0.2729, 0.9204, 0.9809], ["O", 0.9309, 0.3808, 0.7643], ["O", 0.9436, 0.4691, 0.0704], ["Ti", 0.6066, 0.9092, 0.8101], ["Ti", 0.6287, 0.8192, 0.0783], ["O", 0.7235, 0.8575, 0.9264], ["O", 0.7115, 0.2479, 0.3188], ["O", 0.1116, 0.2515, 0.6497], ["O", 0.9643, 0.8298, 0.741], ["Ti", 0.3019, 0.4892, 0.2013], ["Tb", 0.8355, 0.4365, 0.5599], ["O", 0.2708, 0.4405, 0.5897], ["Ti", 0.7437, 0.2572, 0.1485], ["O", 0.6237, 0.4867, 0.54], ["O", 0.7236, 0.9788, 0.6907], ["Ti", 0.6436, 0.6579, 0.5845], ["O", 0.5807, 0.7517, 0.7279], ["Tb", 0.4429, 0.7828, 0.3377], ["O", 0.5129, 0.9287, 0.9784], ["Ti", 0.1149, 0.9245, 0.3976], ["Tb", 0.9717, 0.6238, 0.7317], ["O", 0.8214, 0.5374, 0.3763], ["Tb", 0.8198, 0.7497, 0.3343], ["Tb", 0.3122, 0.3098, 0.909], ["Tb", 0.2167, 0.6174, 0.5093], ["O", 0.1987, 0.9736, 0.5347], ["O", 0.6415, 0.1247, 0.1163], ["O", 0.6179, 0.6864, 0.4056], ["O", 0.0735, 0.0159, 0.0137], ["Tb", 0.8856, 0.1725, 0.395], ["O", 0.7787, 0.5901, 0.675], ["O", 0.4713, 0.3419, 0.3896], ["Ti", 0.0607, 0.5978, 0.9983], ["O", 0.4234, 0.1126, 0.2583], ["O", 0.1902, 0.9733, 0.7937], ["O", 0.1257, 0.918, 0.2179], ["O", 0.7548, 0.6901, 0.1386], ["Tb", 0.3629, 0.0726, 0.6027], ["O", 0.4246, 0.669, 0.5664], ["O", 0.0323, 0.5443, 0.5582], ["O", 0.371, 0.234, 0.7278], ["O", 0.6516, 0.5426, 0.9348], ["O", 0.5181, 0.2878, 0.9731], ["O", 0.5587, 0.1581, 0.5587], ["O", 0.5265, 0.6967, 0.0607], ["Ti", 0.6263, 0.3778, 0.8835], ["O", 0.0442, 0.0727, 0.3404], ["O", 0.7828, 0.9968, 0.4362], ["O", 0.3525, 0.1124, 0.986], ["O", 0.21, 0.7577, 0.6626], ["O", 0.8186, 0.2171, 0.5969]]}, "structure_after_r2scan": {"lattice_angstrom": [[10.938, -0.206, 0.054], [-0.206, 11.24, 0.179], [0.054, 0.179, 10.348]], "sites_fractional": [["O", 0.1639, 0.5781, 0.1403], ["Tb", 0.461, 0.3561, 0.6023], ["Tb", 0.9925, 0.5056, 0.2999], ["O", 0.9721, 0.0472, 0.6084], ["Ti", 0.3796, 0.2478, 0.3027], ["Ti", 0.4589, 0.5798, 0.9166], ["O", 0.9919, 0.6968, 0.2479], ["O", 0.4703, 0.4445, 0.8078], ["Ti", 0.1703, 0.3298, 0.5116], ["O", 0.8843, 0.9321, 0.1659], ["O", 0.7711, 0.3273, 0.9659], ["O", 0.6521, 0.3205, 0.7208], ["O", 0.4143, 0.5823, 0.2794], ["O", 0.4679, 0.9191, 0.737], ["Ti", 0.7788, 0.5482, 0.0501], ["Ti", 0.4256, 0.7589, 0.7014], ["O", 0.1897, 0.4693, 0.3605], ["O", 0.1163, 0.3232, 0.954], ["O", 0.2946, 0.3267, 0.1843], ["Tb", 0.6117, 0.5181, 0.323], ["O", 0.3624, 0.4945, 0.0261], ["Ti", 0.8411, 0.9252, 0.5939], ["O", 0.7284, 0.4304, 0.1747], ["O", 0.9167, 0.1956, 0.1617], ["O", 0.9364, 0.1669, 0.8672], ["O", 0.1042, 0.7663, 0.0038], ["O", 0.2921, 0.2244, 0.4586], ["O", 0.3486, 0.6769, 0.8306], ["O", 0.6018, 0.1139, 0.8511], ["Ti", 0.9602, 0.3266, 0.925], ["O", 0.4519, 0.9581, 0.4456], ["Ti", 0.9697, 0.1966, 0.7023], ["O", 0.7976, 0.7655, 0.5731], ["Ti", 0.5026, 0.1173, 0.0421], ["O", 0.2088, 0.766, 0.3686], ["O", 0.0918, 0.5627, 0.8356], ["O", 0.9829, 0.8626, 0.4615], ["Ti", 0.1059, 0.9108, 0.6688], ["Tb", 0.9212, 0.8553, 0.9664], ["O", 0.0005, 0.3288, 0.4462], ["O", 0.3198, 0.7995, 0.1445], ["Ti", 0.0057, 0.0417, 0.1511], ["Tb", 0.6069, 0.0506, 0.347], ["O", 0.8929, 0.656, 0.9379], ["Ti", 0.6701, 0.1619, 0.6774], ["Ti", 0.1658, 0.7494, 0.1889], ["O", 0.6036, 0.8725, 0.239], ["Tb", 0.2538, 0.9353, 0.989], ["O", 0.9432, 0.3628, 0.7505], ["O", 0.9442, 0.4724, 0.0674], ["Ti", 0.6024, 0.9542, 0.8408], ["Ti", 0.6176, 0.8097, 0.08], ["O", 0.7156, 0.8645, 0.9373], ["O", 0.7358, 0.2319, 0.3321], ["O", 0.1273, 0.234, 0.6521], ["O", 0.9489, 0.8618, 0.7503], ["Ti", 0.2961, 0.4938, 0.2068], ["Tb", 0.8317, 0.4226, 0.5665], ["O", 0.271, 0.4344, 0.5939], ["Ti", 0.7603, 0.2541, 0.1567], ["O", 0.6141, 0.4886, 0.5362], ["O", 0.7199, 0.9916, 0.6986], ["Ti", 0.6645, 0.6408, 0.5909], ["O", 0.5724, 0.6952, 0.7284], ["Tb", 0.4324, 0.7878, 0.3476], ["O", 0.51, 0.9472, 0.0017], ["Ti", 0.1182, 0.9206, 0.383], ["Tb", 0.9537, 0.6604, 0.7089], ["O", 0.8131, 0.5499, 0.3881], ["Tb", 0.8219, 0.7655, 0.3387], ["Tb", 0.3169, 0.3052, 0.912], ["Tb", 0.2018, 0.6128, 0.5253], ["O", 0.1988, 0.9755, 0.5226], ["O", 0.6647, 0.1241, 0.1244], ["O", 0.6215, 0.6989, 0.4196], ["O", 0.0611, 0.0096, 0.9923], ["Tb", 0.9074, 0.1564, 0.404], ["O", 0.7787, 0.5622, 0.691], ["O", 0.4902, 0.3495, 0.3629], ["Ti", 0.0538, 0.5998, 0.9876], ["O", 0.4506, 0.1237, 0.2226], ["O", 0.222, 0.9636, 0.7748], ["O", 0.1343, 0.9178, 0.1952], ["O", 0.7318, 0.6789, 0.1444], ["Tb", 0.3617, 0.0611, 0.6145], ["O", 0.387, 0.705, 0.5479], ["O", 0.0091, 0.5529, 0.5416], ["O", 0.3772, 0.2214, 0.7333], ["O", 0.6424, 0.5264, 0.9458], ["O", 0.5171, 0.2836, 0.9975], ["O", 0.5585, 0.1573, 0.5554], ["O", 0.5137, 0.7002, 0.0291], ["Ti", 0.6236, 0.3688, 0.8882], ["O", 0.0663, 0.0742, 0.3224], ["O", 0.7811, 0.9843, 0.4395], ["O", 0.3407, 0.1171, 0.9964], ["O", 0.1399, 0.7579, 0.6523], ["O", 0.8191, 0.2118, 0.599]]}, "notes_on_the_results": {"known_limit": "Against 12 measured cases on GaN and SiC, ten of this method's conduction edges were within about 0.8 eV, as often high as low. MgO's was about 3 eV too low, and that of an oxide of Al and Ti 1.5 eV too high. So a change in the barrier for electrons between insulators was no better than predicting none. Where our DFT code holds a lanthanide's 4f shell in the core, it uses pslibrary's PAW files with an added f projector. That projector was set by agreement with VASP, so a repeat in VASP isn't wholly independent. "}, "run_times": ["r²SCAN and HSE06 on the channel's crystal in our DFT code (8 atoms): 8 s on 16 vCPUs (Intel Xeon).", "melt, quench and vibrations of the glass with PET-MAD, 6 runs (98 atoms): 2,085 to 2,365 s each on 4 vCPUs (AMD EPYC).", "r²SCAN relaxation of the glass in our DFT code, 6 runs (98 atoms): 110 to 521 s each on 16 vCPUs (AMD EPYC, Intel Xeon).", "levels of the glass in our DFT code, once with HSE06 and twice with dielectric-dependent PBE0, 6 runs (98 atoms): 219 to 518 s each on 16 vCPUs (AMD EPYC, Intel Xeon).", "melt and quench of the insulator on the channel with PET-MAD, 10 runs (278 atoms): 1,041 to 1,723 s each on 16 vCPUs (AMD EPYC, Intel Xeon).", "r²SCAN relaxation of the stack in our DFT code, 10 runs (374 atoms): 182 to 368 s each on 16 vCPUs (AMD EPYC, Intel Xeon)."]}